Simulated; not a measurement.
{"formula": "GaSb", "space_group": "F-43m", "property": "a dopant's or impurity's charge states, levels and formation energy", "of": {"defect": "interstitial Ta"}, "series": ["Guests between the atoms in GaSb (F-43m)", "Ta between the atoms in different crystals"], "results": {"r²SCAN+rVV10": {"method": {"name": "r²SCAN+rVV10 supercell at one k-point, searched from several starting structures in PBEsol, corrected for its size, and set against HSE06's band edges, with the energies of the states that are stable or nearly so from a larger supercell of 128 atoms at four k-points", "program": "VASP 6.6.1 for the supercells and the alignment of the band edges, and our DFT code for the host's permittivities, gap in HSE06 and competing phases, with our own scripts for the search, the relaxations and the size correction", "known_error": "As it's run here, against 10 measured levels of interstitials (all in Si or Ge), this method was 0.08 eV off on average, or 7% of the gap (18% at worst), where guessing mid-gap is 27% off. Any that it didn't find in the gap (2) count as at its edge. That passed our mark. As it's run here, against 33 measured levels of 4d and 5d metals on a site (21 in Si or Ge), this method was 0.18 eV off on average, or 14% of the gap (35% at worst), and mostly too high, where guessing mid-gap is 26% off. Any that it didn't find in the gap (5) count as at its edge. That passed our mark. The tests of the method as it's run here weren't blind: the calculation, and our rules for which values count, were refined after results on those cases had been seen, though nothing was fitted to them. Formation energies were checked only for 8 interstitial 3d metals in Si, and were 0.43 eV (16%) from measured ones on average, and mostly too low.", "formation_energies": "They are VASP's, all lowered by 0.04 eV, which is our DFT code's difference from it on single points at a charge of +2, each with its own elements. That is because VASP's PAW files here are lighter."}, "values": {"host_band_gap_in_HSE06_eV": 0.88, "stable_charges": [2, 1, 0], "transition_levels": [{"charges": "+2/+1", "above_valence_band_eV": 0.44, "below_conduction_band_eV": 0.44}, {"charges": "+1/0", "above_valence_band_eV": 0.73, "below_conduction_band_eV": 0.15}], "formation_energy_with_fermi_level_at_valence_band_top_eV": {"+3": 3.55, "+2": 3.09, "+1": 3.54, "0": 4.26, "-1": 5.26}, "formation_energy_with_fermi_level_in_mid_gap_eV": 3.97, "growth_for_these_energies": {"favours_the_defect": "most", "chemical_potentials_from_elements_at_0_K_eV": {"Ta": -0.41}, "in_equilibrium_with": ["solid TaSb₂ from the Materials Project", "solid Ta₃Ga₂ from the Materials Project"]}, "unpaired_electrons": {"+2": 3, "+1": null, "0": 1}}, "bader_charges": {"method": "Bader's partition of r²SCAN+rVV10's density in our DFT code, on VASP's structures and spins, in units of e. They are usually much smaller than formal charges.", "by_the_cell's_charge": {"+2": {"guest": 0.91, "nearest_neighbours": [{"element": "Ga", "count": 4, "mean_charge": 0.25, "in_the_perfect_crystal": 0.37}, {"element": "Sb", "count": 6, "mean_charge": -0.41, "in_the_perfect_crystal": -0.37}]}, "+1": {"guest": 0.81, "nearest_neighbours": [{"element": "Ga", "count": 4, "mean_charge": 0.24, "in_the_perfect_crystal": 0.37}, {"element": "Sb", "count": 5, "mean_charge": -0.43, "in_the_perfect_crystal": -0.37}]}, "0": {"guest": 0.79, "nearest_neighbours": [{"element": "Ga", "count": 3, "mean_charge": 0.17, "in_the_perfect_crystal": 0.37}, {"element": "Sb", "count": 3, "mean_charge": -0.44, "in_the_perfect_crystal": -0.37}]}}}, "second_code": {"method": "Our DFT code repeated the stable states in r²SCAN+rVV10 as single points on VASP's structures and spins, with its own PAW files and its own energies of the elements. It then searched each for a lower electronic state, with the spin free and the atoms held. The structures, the band edges, any change in a larger supercell and any hydrogen-like estimate are taken from the first calculation, so those aren't checked.", "levels_above_valence_band": {"(+2/+1)": {"VASP_eV": 0.44, "dft_eV": 0.46, "difference_as_percent_of_the_gap": 2.3}, "(+1/0)": {"VASP_eV": 0.73, "dft_eV": 0.74, "difference_as_percent_of_the_gap": 1.9}}, "formation_energy_from_the_elements_in_mid_gap": {"VASP_eV": 3.6, "dft_eV": 3.56, "difference_as_percent": -1.2}, "search_by_charge": {"+2": "It found no state more than 0.05 eV lower.", "+1": "It found no state more than 0.05 eV lower.", "0": "It found no state more than 0.05 eV lower."}}}, "HSE06": {"method": {"name": "HSE06 supercell at one k-point, with the atoms relaxed from where r²SCAN+rVV10 left them after a search in PBEsol, and corrected for its size, with r²SCAN+rVV10's changes of energy in a larger supercell of 128 atoms at four k-points", "program": "Our DFT code, after the semilocal runs in VASP 6.6.1, with our own scripts for the search, the relaxations and the size correction", "known_error": "As it's run here, against 9 measured levels of interstitials (all in Si or Ge), this method was 0.13 eV off on average, or 12% of the gap (28% at worst), where guessing mid-gap is 26% off. Any that it didn't find in the gap (2) count as at its edge. That missed our pass mark, since it lacked over a fifth of the levels. It gave no value for 1 more. As it's run here, against 33 measured levels of 4d and 5d metals on a site (21 in Si or Ge), this method was 0.12 eV off on average, or 10% of the gap (32% at worst), and mostly too high, where guessing mid-gap is 26% off. Any that it didn't find in the gap (6) count as at its edge. That passed our mark. The tests of the method as it's run here weren't blind: the calculation, and our rules for which values count, were refined after results on those cases had been seen, though nothing was fitted to them."}, "values": {"host_band_gap_eV": 0.88, "stable_charges": [2, 1, 0], "transition_levels": [{"charges": "+2/+1", "above_valence_band_eV": 0.49, "below_conduction_band_eV": 0.39}, {"charges": "+1/0", "above_valence_band_eV": 0.77, "below_conduction_band_eV": 0.1}], "capture_of_a_carrier": {"check_of_the_relaxation_energy": {"method": "r²SCAN+rVV10 in VASP, on its own structures, corrected for each cell's size", "in_the_first_supercell_at_one_k_point_eV": 0.17, "in_128_atoms_with_four_k_points_eV": 0.14}, "charge_before": 1, "captures": "hole", "zero_phonon_line_eV": 0.49, "relaxation_energy_eV": 0.2, "mean_phonon_energy_meV": 18, "huang_rhys_factor": 10.6, "classical_barrier_to_nonradiative_capture_eV": 0.11, "emission_peak_if_radiative_eV": 0.29, "emission_width_at_300_K_eV": 0.24}}}, "DD-RSH-CAM": {"method": {"name": "DD-RSH-CAM supercell at one k-point, with the atoms relaxed from where r²SCAN+rVV10 left them after a search in PBEsol, and corrected for its size, with r²SCAN+rVV10's changes of energy in a larger supercell of 128 atoms at four k-points", "program": "Our DFT code, after the semilocal runs in VASP 6.6.1, with our own scripts for the search, the relaxations and the size correction", "known_error": "As it's run here, against 9 measured levels of interstitials (all in Si or Ge), this method was 0.23 eV off on average, or 20% of the gap (54% at worst), and mostly too high, where guessing mid-gap is 26% off. Any that it didn't find in the gap (2) count as at its edge. That missed our pass mark, since it lacked over a fifth of the levels. It gave no value for 1 more. As it's run here, against 31 measured levels of 4d and 5d metals on a site (21 in Si or Ge), this method was 0.17 eV off on average, or 13% of the gap (32% at worst), and mostly too high, where guessing mid-gap is 25% off. Any that it didn't find in the gap (6) count as at its edge. That passed our mark. It gave no value for 2 more. The tests of the method as it's run here weren't blind: the calculation, and our rules for which values count, were refined after results on those cases had been seen, though nothing was fitted to them."}, "values": {"host_band_gap_eV": 1.01, "stable_charges": [2, 1, 0, -1], "transition_levels": [{"charges": "+2/+1", "above_valence_band_eV": 0.46, "below_conduction_band_eV": 0.55}, {"charges": "+1/0", "above_valence_band_eV": 0.76, "below_conduction_band_eV": 0.26}, {"charges": "0/-1", "above_valence_band_eV": 0.96, "below_conduction_band_eV": 0.05}], "capture_of_a_carrier": {"charge_before": 2, "captures": "electron", "zero_phonon_line_eV": 0.55, "relaxation_energy_eV": 0.11, "mean_phonon_energy_meV": 18, "huang_rhys_factor": 6.4, "classical_barrier_to_nonradiative_capture_eV": 0.42, "emission_peak_if_radiative_eV": 0.44, "emission_width_at_300_K_eV": 0.18}}}}, "formation_energy_from_the_elements_in_mid_gap": {"about": "The guest comes from its element at 0 K, and any atom that it replaces returns to its own, so no compound limits their chemical potentials. The Fermi level is in the middle of HSE06's gap, and each method has its own lowest charge there. The elements have r²SCAN's structures and magnetic orders in each method, but for weak moments and moves worth under 0.05 eV, and any change that r²SCAN found in a larger supercell is added in each. Unless it's noted otherwise, the r²SCAN and rev-vdW-DF2 values are VASP's, shifted by our DFT code's difference from it on single points in r²SCAN. The HSE06 value comes from the same code and supercells as its levels, with no dispersion forces. The rev-vdW-DF2 value comes from single points in VASP on r²SCAN's structures and spins, at each charge within 0.5 eV of the lowest in r²SCAN. HSE06's and rev-vdW-DF2's formation energies haven't been checked against measurements. The charge in mid-gap is +2 in r²SCAN+rVV10, +2 in HSE06, +1 in rev-vdW-DF2. HSE06's value rests on elemental Ta, and a hybrid is poorly suited to a metal with partly filled d bands.", "r²SCAN+rVV10": {"program": "VASP, shifted towards our DFT code", "charge": 2, "energy_eV": 3.56}, "HSE06": {"program": "our DFT code", "charge": 2, "energy_eV": 3.6, "by_charge_with_fermi_level_at_valence_band_top_eV": {"+2": 2.72, "+1": 3.21, "0": 3.98}}, "rev-vdW-DF2": {"program": "VASP, shifted towards our DFT code", "charge": 1, "energy_eV": 3.67}, "agreement": {"on_the_sign": "they agree", "spread_eV": 0.11, "spread_as_percent_of_the_mean_size": 3}}, "explaining_quantities": {"about": "These are for the first supercell, and the charges that came out stable, except those whose energy is only an estimate. Each functional relaxes from the last one's structure, and stops once it's predicted to gain under 8 meV more (16 in r²SCAN, after its first step), so distances may be a few hundredths of an Å off its own minimum, or still the last one's. One k-point can split bonds that should be equal, by as much as 6% for a soft centre in a narrow gap, and so a splitting of that size doesn't show a real distortion. A guest's move off its site may be false too. Orbitals are Kohn–Sham ones at the supercell's one k-point, which misses the band edges, and count from that functional's own valence-band top with no correction for the cell's charge, so they aren't transition levels. The nearest atoms needn't all be bonded.", "host_band_edges_on_r²SCAN+rVV10's_structure_with_the_mean_potentials_aligned": {"r²SCAN+rVV10": {"valence_band_top_eV": 0.0, "conduction_band_bottom_eV": 0.5}, "HSE06": {"valence_band_top_eV": -0.2, "conduction_band_bottom_eV": 0.67}}, "host_static_permittivity_in_r²SCAN_principal_values": [16.3, 16.3, 16.3], "r²SCAN+rVV10": {"moments_and_shares": "within VASP's atomic spheres", "by_charge": {"+2": {"nearest_atoms_Å": {"Ga": [2.75, 2.75, 2.75, 2.75], "Sb": [3.08, 3.08, 3.09, 3.09, 3.09, 3.11]}, "largest_move_of_a_host_atom_Å": 0.11, "the_cell's_moment_μB": 3, "moment_on_the_guest_μB": 1.41, "highest_filled_orbital": {"eV": -0.11, "percent_on_the_guest": 26}, "lowest_empty_orbital": {"eV": 0.64, "percent_on_the_guest": 46}}, "+1": {"is_settled": false, "nearest_atoms_Å": {"Ga": [2.61, 2.66, 2.75, 2.86], "Sb": [3.04, 3.06, 3.08, 3.1, 3.11, 3.19]}, "largest_move_of_a_host_atom_Å": 0.18, "the_cell's_moment_μB": 2, "moment_on_the_guest_μB": 0.93, "highest_filled_orbital": {"eV": 0.28, "percent_on_the_guest": 47}, "lowest_empty_orbital": {"eV": 0.73, "percent_on_the_guest": 41}}, "0": {"nearest_atoms_Å": {"Ga": [2.58, 2.58, 2.65], "Sb": [2.96, 2.96, 2.99, 3.16, 3.18, 3.18]}, "largest_move_of_a_host_atom_Å": 0.63, "the_cell's_moment_μB": 1, "moment_on_the_guest_μB": 0.44, "highest_filled_orbital": {"eV": 0.28, "percent_on_the_guest": 40}, "lowest_empty_orbital": {"eV": 0.8, "percent_on_the_guest": 31}}}}, "HSE06": {"moments_and_shares": "Hirshfeld's and Voronoi's, in our DFT code", "by_charge": {"+2": {"nearest_atoms_Å": {"Ga": [2.76, 2.76, 2.77, 2.76], "Sb": [3.07, 3.07, 3.07, 3.07, 3.08, 3.09]}, "largest_move_of_a_host_atom_Å": 0.12, "the_cell's_moment_μB": 3, "moment_on_the_guest_μB": 1.74, "highest_filled_orbital": {"eV": -0.15, "percent_on_the_guest": 19}, "lowest_empty_orbital": {"eV": 1.07, "percent_on_the_guest": 28}}, "+1": {"nearest_atoms_Å": {"Ga": [2.61, 2.68, 2.77, 2.85], "Sb": [3.03, 3.05, 3.07, 3.09, 3.1, 3.16]}, "largest_move_of_a_host_atom_Å": 0.17, "the_cell's_moment_μB": 2, "moment_on_the_guest_μB": 1.15, "highest_filled_orbital": {"eV": 0.33, "percent_on_the_guest": 33}, "lowest_empty_orbital": {"eV": 1.14, "percent_on_the_guest": 25}}, "0": {"nearest_atoms_Å": {"Ga": [2.58, 2.59, 2.66], "Sb": [2.97, 2.97, 2.99, 3.14, 3.16, 3.16]}, "largest_move_of_a_host_atom_Å": 0.59, "the_cell's_moment_μB": 1, "moment_on_the_guest_μB": 0.57, "highest_filled_orbital": {"eV": 0.34, "percent_on_the_guest": 27}, "lowest_empty_orbital": {"eV": 1.2, "percent_on_the_guest": 22}}}}, "DD-RSH-CAM": {"moments_and_shares": "Hirshfeld's and Voronoi's, in our DFT code", "by_charge": {"+2": {"nearest_atoms_Å": {"Ga": [2.77, 2.77, 2.78, 2.78], "Sb": [3.06, 3.06, 3.06, 3.07, 3.07, 3.08]}, "largest_move_of_a_host_atom_Å": 0.13, "the_cell's_moment_μB": 3, "moment_on_the_guest_μB": 1.75, "highest_filled_orbital": {"eV": -0.16, "percent_on_the_guest": 16}, "lowest_empty_orbital": {"eV": 1.01, "percent_on_the_guest": 28}}, "+1": {"nearest_atoms_Å": {"Ga": [2.62, 2.7, 2.78, 2.86], "Sb": [3.03, 3.04, 3.06, 3.08, 3.09, 3.16]}, "largest_move_of_a_host_atom_Å": 0.18, "the_cell's_moment_μB": 2, "moment_on_the_guest_μB": 1.16, "highest_filled_orbital": {"eV": 0.33, "percent_on_the_guest": 33}, "lowest_empty_orbital": {"eV": 1.08, "percent_on_the_guest": 26}}, "0": {"nearest_atoms_Å": {"Ga": [2.59, 2.6, 2.67], "Sb": [2.96, 2.96, 2.98, 3.13, 3.15, 3.15]}, "largest_move_of_a_host_atom_Å": 0.6, "the_cell's_moment_μB": 1, "moment_on_the_guest_μB": 0.58, "highest_filled_orbital": {"eV": 0.34, "percent_on_the_guest": 28}, "lowest_empty_orbital": {"eV": 1.16, "percent_on_the_guest": 23}}, "-1": {"nearest_atoms_Å": {"Ga": [2.57, 2.58, 2.61], "Sb": [2.86, 2.91, 2.94, 3.11, 3.13, 3.14]}, "largest_move_of_a_host_atom_Å": 1.04, "the_cell's_moment_μB": 0, "highest_filled_orbital": {"eV": 0.29, "percent_on_the_guest": 27}, "lowest_empty_orbital": {"eV": 1.51, "percent_on_the_guest": 4}}}}}, "structure": {"host": {"relaxed_in": "r²SCAN+rVV10", "relaxed_by": "our DFT code", "cell": {"a": 6.105}, "sites": [["Ga", "4a", 0, 0, 0], ["Sb", "4c", 0.25, 0.25, 0.25]], "starting_structure": "a calculated one from the Materials Project"}, "defect_in_r²SCAN+rVV10": {"supercell_vectors_Å": [[9.157, 0.0, -9.157], [0.0, 9.157, -9.157], [9.157, 9.157, 0.0]], "the_16_nearest_atoms_from_the_guest_by_charge_Å": {"+2": [["Ga", -1.57, 1.61, -1.58], ["Ga", 1.6, -1.58, -1.58], ["Ga", 1.58, 1.6, 1.58], ["Ga", -1.59, -1.58, 1.6], ["Sb", -3.08, 0.01, 0.01], ["Sb", 0.01, 0.0, -3.08], ["Sb", 3.09, 0.01, 0.0], ["Sb", 0.0, 0.0, 3.09], ["Sb", 0.0, -3.09, 0.0], ["Sb", 0.0, 3.11, 0.0], ["Ga", -4.58, -1.55, -1.55], ["Ga", -1.55, -1.55, -4.58], ["Ga", 4.59, -1.55, 1.56], ["Ga", -4.58, 1.56, 1.56], ["Ga", 1.56, 1.55, -4.58], ["Ga", 4.59, 1.55, -1.56]], "+1, not settled": [["Ga", 1.49, 1.55, 1.48], ["Ga", -1.49, 1.6, -1.52], ["Ga", -1.55, -1.61, 1.59], ["Ga", 1.68, -1.64, -1.63], ["Sb", -3.04, -0.04, 0.0], ["Sb", 0.06, -0.08, -3.06], ["Sb", 0.05, -3.08, -0.05], ["Sb", 3.1, -0.07, -0.05], ["Sb", -0.01, -0.04, 3.11], ["Sb", 0.01, 3.19, -0.01], ["Ga", -4.56, 1.51, 1.53], ["Ga", -4.54, -1.57, -1.56], ["Ga", 1.56, 1.49, -4.58], ["Ga", -1.55, 1.52, 4.58], ["Ga", 1.57, -1.58, 4.56], ["Ga", 4.59, 1.5, -1.57]], "0": [["Ga", 1.43, 1.5, 1.52], ["Ga", -1.52, 1.51, -1.43], ["Ga", -1.54, -1.5, 1.56], ["Sb", 0.26, -0.16, -2.95], ["Sb", 0.22, -2.95, -0.19], ["Sb", 2.98, -0.16, -0.21], ["Sb", -3.16, 0.02, 0.07], ["Sb", 0.01, 3.18, 0.0], ["Sb", -0.04, 0.0, 3.18], ["Ga", 1.95, -1.9, -1.91], ["Ga", -1.42, -1.5, -4.53], ["Ga", -1.45, -4.55, -1.52], ["Ga", 4.56, -1.51, 1.46], ["Ga", 1.59, 1.48, -4.54], ["Ga", 1.55, -4.55, 1.47], ["Ga", 4.55, 1.48, -1.56]]}}}, "notes": {"on all the methods": ["Charges from +3 to −1 were calculated, in a supercell of 54 atoms whose images lie 12.9 Å apart. There, at one mean-value k-point, away from Γ, VASP relaxed 91 defect structures with PBEsol, and then, with r²SCAN+rVV10, the best at each charge that the defect held. A relaxation stops, often at its first step in the second functional, once it is predicted to gain under 4 meV more in the first or 8 meV in the second (16 after its first step), and that gain is counted. One that runs out of steps may have up to 50 meV left. The size correction (after Kumagai and Oba) uses a static permittivity of 16.3. Across a direct gap of only 0.53 eV that permittivity may be too large, and so the correction too small. Of the structures in PBEsol, 60 began from random places, at charges of +3, +2, +1, 0 and −1, and one of these came to no usable end. Where PBEsol left other forms near the best there, the lowest few were relaxed in r²SCAN+rVV10 too. Last, six in PBEsol began from the best structure of a nearby charge. That stage, with its finds carried to nearby charges, lowered the first supercell's own state by 0.34 eV at −1. Since the first supercell's size can decide between close structures, one more of them, at a charge of 0, was relaxed in r²SCAN+rVV10 in a larger one too. No clearly lower state came of that.", "Only its likeliest places and some random ones were calculated, so a lower one may have been missed.", "A guest that takes a host atom's site, and leaves that atom between the others, can count as this defect too, but the search often misses such forms. The values aren't compared with those of the two as separate defects, which may cost less.", "Only the nearest neighbours are listed, so longer bonds may be left out.", "Every value leaves out spin–orbit coupling, which in r²SCAN+rVV10 narrows the host's gap by 0.22 eV (42%). It is strong in the 5d shell of Ta, so any level or spin that involves that shell is less sure.", "The host was relaxed with its symmetry kept. On a coarser k-mesh that both codes took, VASP's gap with the supercell's PAW files differs from our DFT code's in HSE06 by +0.007 eV (+0.8%), and in DD-RSH-CAM by +0.060 eV (+5.9%). The conduction-band bottom is set by our DFT code's gap, so depths below it from VASP's cells would change by as much against VASP's own.", "DD-RSH-CAM's share of exact exchange comes from the electronic permittivity in r²SCAN, and wasn't made self-consistent. Fitted to the screening in the random-phase approximation on r²SCAN's bands, its inverse range is 1.16 Å⁻¹.", "The search can still miss a lower structure. In 91 settled defects of a random sample, twelve further random starting structures at each charge that they held lowered the least energy at some Fermi level by over 0.1 eV in 11, in r²SCAN's first supercell. The median of those falls was 0.4 eV (17% of the gap), and the largest 1.9 eV. Counting unstable charges too, 27 of 424 states fell by over 0.1 eV. This record's values include no such further random structures.", "At a charge of −1, the stage with random starts replaced the search's earlier state, for a gain of under 0.5 eV. That earlier state didn't go on to any larger supercell or hybrid, where it could be the lower. ", "To scale any error here, 0.1 eV is 11% of this crystal's gap in HSE06. The tests and other runs of ours that the methods' notes cite mostly used earlier builds of the programs."], "on r²SCAN+rVV10": ["Aligned by the mean electrostatic potential, HSE06's valence-band top lies 0.20 eV below r²SCAN+rVV10's, and its conduction-band bottom 0.18 eV above r²SCAN+rVV10's, whose gap is 0.50 eV with the supercell's settings. Unless it is said below, a deep level stays put while those edges move, so its depth changes by that edge's shift.", "With r²SCAN+rVV10, VASP also relaxed the states that are stable or nearly so in a larger supercell, of 128 atoms whose images lie 17.3 Å apart, and corrected them likewise. That changed their energies by −0.01 eV at +2, +0.05 eV at +1, +0.11 eV at 0 and +0.31 eV at −1. In that cell they and the perfect crystal were last relaxed with four k-points in place of one, which by itself changed their energies by up to 0.18 eV. The results include those changes, while the structures and the relaxation that follows a capture are the first cell's. Any other charge takes the change of the nearest one that was repeated. Counting from the valence-band top, the first cell alone gave (+2/+1) at 0.39 eV; (+1/0) at 0.67 eV; (0/−1) at 0.79 eV.", "No negative state was found to be stable in the gap (though the crossing (0/−1) lies only 0.12 eV inside the conduction band).", "At a charge of +2, with three unpaired electrons and 76% of the atoms' spin on one Ta, it has 4 Ga at 2.75 Å and 6 Sb at 3.08 to 3.11 Å. At a charge of +1, with two unpaired electrons and 74% of the atoms' spin on one Ta, it has 4 Ga at 2.61 to 2.86 Å and 5 Sb at 3.04 to 3.11 Å. At a charge of 0, with one unpaired electron and 66% of the atoms' spin on one Ta, it has 3 Ga at 2.58 to 2.65 Å and 3 Sb at 2.96 to 2.99 Å.", "From its element at 0 K, whatever else that would form, it costs 0.41 eV less.", "At a charge of +1 the defect can capture a hole from the valence-band top, which frees 0.44 eV. The atoms then move, by 3.4 amu^½ Å in mass-weighted distance, and give 0.17 eV to phonons, so the emission peaks at 0.27 eV. Of that relaxation, 0.04 eV is the correction for the cell's size, mostly for the ions' polarisation beyond it. The motion and its forces are only those within the cell. By the forces that set off that motion, the phonons' mean energy is 17 meV, and so the Huang–Rhys factor is 10. That makes the band 0.13 eV wide at half its height in the cold, and 0.23 eV at 300 K. The two states' parabolas cross 0.10 eV up, which is the classical barrier to capture without light. Any error in HSE06's gap passes into these energies. Stiff modes rule the phonons' mean energy, so the Huang–Rhys factor is a lower bound. This isn't the light of a transition within Ta's own d or f shells, which wasn't calculated. In our tests of an earlier version of this method in GaN, emission peaks were 0.15 to 0.9 eV too low, or 4 to 26% of its gap.", "Where Ta has a partly filled d or f shell, its levels are less sure, since r²SCAN misplaces such a shell. The spin isn't settled, since in the first supercell, with no unpaired electrons the charge of +1 lies only about 0.11 eV higher than with two.", "At a charge of +3, where it isn't stable, the last carriers may be the band's own, which only so small a cell holds near the defect.", "The chemical potentials rest on energies at 0 K in r²SCAN+rVV10, by our DFT code, of the elements, the host and any competing phases, each relaxed within its symmetry and searched for lower magnetic states in small cells. Those phases were picked from lists of known and predicted crystals by earlier calculations and learned potentials' estimates, so one may have been missed. Unmeasured cells that seem to be only the host with a little of the guest weren't counted."], "on HSE06": ["Our DFT code then relaxed the perfect cell and seven of the defect's structures in HSE06, on the same lattice but without dispersion forces. The perfect cell's atoms hardly moved. The valence-band top is the perfect cell's highest level, moved by HSE06's step from its k-point to the true top, and the gap of 0.9 eV is HSE06's by our DFT code.", "At each structure's end our DFT code searched for a lower electronic state, with the net spin free. The atoms were held in that search, so it can miss a state that is lower only once they have moved. For the states that count it found none more than 0.03 eV lower.", "With r²SCAN+rVV10, VASP also relaxed the states that are stable or nearly so in a larger supercell, of 128 atoms whose images lie 17.3 Å apart, and corrected them likewise. That changed their energies by −0.01 eV at +2, +0.05 eV at +1, +0.11 eV at 0 and +0.31 eV at −1. In that cell they and the perfect crystal were last relaxed with four k-points in place of one, which by itself changed their energies by up to 0.18 eV. HSE06 wasn't run in that cell, and its energies at those charges are given the same changes. Any other charge takes the change of the nearest one that was repeated.", "As the Fermi level rises through the gap, the defect's charge goes from +2 to +1, then 0. (+2/+1) lies 0.49 eV above the valence-band top and 0.39 eV below the conduction-band bottom. (+1/0) lies 0.77 eV above the valence-band top and 0.10 eV below the conduction-band bottom. No negative state was found to be stable in the gap (though the crossing (0/−1) lies only 0.13 eV inside the conduction band).", "Counting from the valence-band top, the study from r²SCAN+rVV10's energies, in the same gap, has (+2/+1) at 0.44 eV; (+1/0) at 0.73 eV.", "At a charge of +2, with three unpaired electrons and 58% of the atoms' spin on one Ta, it has 4 Ga at 2.76 Å and 6 Sb at 3.07 Å. At a charge of +1, with two unpaired electrons and 57% of the atoms' spin on one Ta, it has 4 Ga at 2.61 to 2.85 Å and 6 Sb at 3.03 to 3.16 Å. At a charge of 0, with one unpaired electron and 56% of the atoms' spin on one Ta, it has 3 Ga at 2.58 to 2.66 Å and 4 Sb at 2.97 to 3.14 Å.", "The defect's own relaxation in HSE06 gained 0.01 eV at +3, 0.01 eV at +2, 0.01 eV at +1, 0.02 eV at 0 and 0.02 eV at −1.", "At a charge of +1 the defect can capture a hole from the valence-band top, which frees 0.49 eV. The atoms then move, by 3.2 amu^½ Å in mass-weighted distance, and give 0.20 eV to phonons, so the emission peaks at 0.29 eV. Of that relaxation, 0.05 eV is the correction for the cell's size, mostly for the ions' polarisation beyond it. The motion and its forces are only those within the cell. By the forces that set off that motion, the phonons' mean energy is 18 meV, and so the Huang–Rhys factor is 11. That makes the band 0.14 eV wide at half its height in the cold, and 0.24 eV at 300 K. The two states' parabolas cross 0.11 eV up, which is the classical barrier to capture without light. Any error in HSE06's gap passes into these energies. Stiff modes rule the phonons' mean energy, so the Huang–Rhys factor is a lower bound. This isn't the light of a transition within Ta's own d or f shells, which wasn't calculated. This hybrid's light, as it's calculated here, wasn't checked against measurement.", "Where Ta has a partly filled d or f shell, its levels are less sure, since its starting structures and spins come from semilocal functionals, and a hybrid too can misplace such a shell."], "on DD-RSH-CAM": ["Our DFT code then relaxed the perfect cell and seven of the defect's structures in DD-RSH-CAM, on the same lattice but without dispersion forces. The perfect cell's atoms hardly moved. The valence-band top is the perfect cell's highest level, moved by DD-RSH-CAM's step from its k-point to the true top, and the gap of 1.0 eV is DD-RSH-CAM's by our DFT code. DD-RSH-CAM's share of exact exchange falls from 100% at short range to 7% at long range, which is the inverse of the crystal's electronic permittivity, and is half way between at 0.4 Å.", "At each structure's end our DFT code searched for a lower electronic state, with the net spin free. The atoms were held in that search, so it can miss a state that is lower only once they have moved. For the states that count it found none more than 0.03 eV lower.", "With r²SCAN+rVV10, VASP also relaxed the states that are stable or nearly so in a larger supercell, of 128 atoms whose images lie 17.3 Å apart, and corrected them likewise. That changed their energies by −0.01 eV at +2, +0.05 eV at +1, +0.11 eV at 0 and +0.31 eV at −1. In that cell they and the perfect crystal were last relaxed with four k-points in place of one, which by itself changed their energies by up to 0.18 eV. DD-RSH-CAM wasn't run in that cell, and its energies at those charges are given the same changes. Any other charge takes the change of the nearest one that was repeated.", "As the Fermi level rises through the gap, the defect's charge goes from +2 to +1, then 0, then −1. (+2/+1) lies 0.46 eV above the valence-band top and 0.55 eV below the conduction-band bottom. (+1/0) lies 0.76 eV above the valence-band top and 0.26 eV below the conduction-band bottom. (0/−1) lies 0.96 eV above the valence-band top and 0.05 eV below the conduction-band bottom.", "Counting from the valence-band top, the study from r²SCAN+rVV10's energies, in HSE06's gap of 0.9 eV, has (+2/+1) at 0.44 eV; (+1/0) at 0.73 eV. That puts (+2/+1) 0.44 eV and (+1/0) 0.15 eV below HSE06's conduction-band bottom.", "At a charge of +2, with three unpaired electrons and 58% of the atoms' spin on one Ta, it has 4 Ga at 2.77 Å and 6 Sb at 3.07 Å. At a charge of +1, with two unpaired electrons and 58% of the atoms' spin on one Ta, it has 4 Ga at 2.62 to 2.86 Å and 6 Sb at 3.03 to 3.16 Å. At a charge of 0, with one unpaired electron and 58% of the atoms' spin on one Ta, it has 3 Ga at 2.59 to 2.67 Å and 6 Sb at 2.96 to 3.15 Å. At a charge of −1, it has 3 Ga at 2.57 to 2.61 Å and 5 Sb at 2.86 to 3.13 Å, and one Ga atom has moved 1.0 Å away from it.", "The defect's own relaxation in DD-RSH-CAM gained 0.02 eV at +3, 0.02 eV at +2, 0.02 eV at +1, 0.02 eV at 0 and 0.02 eV at −1.", "At a charge of +2 the defect can capture an electron from the conduction-band bottom, which frees 0.55 eV. The atoms then move, by 3.2 amu^½ Å in mass-weighted distance, and give 0.11 eV to phonons, so the emission peaks at 0.44 eV. By the forces that set off that motion, the phonons' mean energy is 18 meV, and so the Huang–Rhys factor is 6.4. That makes the band 0.11 eV wide at half its height in the cold, and 0.18 eV at 300 K. The two states' parabolas cross 0.42 eV up, which is the classical barrier to capture without light. Any error in DD-RSH-CAM's gap passes into these energies. Stiff modes rule the phonons' mean energy, so the Huang–Rhys factor is a lower bound. This isn't the light of a transition within Ta's own d or f shells, which wasn't calculated. This hybrid's light, as it's calculated here, wasn't checked against measurement. This capture's relaxation rests on one k-point in the first supercell, and has no usable check on more. ", "Where Ta has a partly filled d or f shell, its levels are less sure, since its starting structures and spins come from semilocal functionals, and a hybrid too can misplace such a shell.", "The charge 0 is stable by only 0.10 eV, which is within this method's error, so it may not be stable at all. The level (0/−1) lies so near the conduction-band bottom that the charge −1 may not be stable."]}, "run_times": ["HSE06 single point, with a search for lower states, in our DFT code, 2 runs (54 to 55 atoms): 175 to 427 s each on 8 vCPUs (AMD EPYC, Intel Xeon).", "HSE06 relaxation, with a search for lower states, in our DFT code, 8 runs (54 to 55 atoms): 77 to 1,108 s each on 8 vCPUs (AMD EPYC, Intel Xeon).", "HSE06 band edges of the host in our DFT code (2 atoms): 7 s on 16 vCPUs (AMD EPYC).", "DD-RSH-CAM single point, with a search for lower states, in our DFT code, 2 runs (54 to 55 atoms): 216 to 3,034 s each on 8 vCPUs (AMD EPYC, Intel Xeon).", "DD-RSH-CAM relaxation, with a search for lower states, in our DFT code, 8 runs (54 to 55 atoms): 134 to 3,131 s each on 8 vCPUs (AMD EPYC, Intel Xeon).", "DD-RSH-CAM band edges of the host in our DFT code (2 atoms): 6 s on 16 vCPUs (AMD EPYC).", "HSE06 single point of a reference in our DFT code (1 atoms): 13 s on 8 vCPUs (AMD EPYC).", "r²SCAN+rVV10 single point, with a search for lower states, in our DFT code, 4 runs (54 to 55 atoms): 44 to 343 s each on 8 vCPUs (AMD EPYC, Intel Xeon).", "r²SCAN+rVV10 single point of a reference in our DFT code (1 atoms): 4 s on 8 vCPUs (AMD EPYC)."]}